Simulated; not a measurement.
{"formula": "PdGa", "space_group": "P2_13", "property": "phonon-limited electrical resistivity", "method": {"name": "Harmonic phonons and their coupling to the electrons by linear response in r²SCAN, without spin–orbit coupling, and then the Boltzmann equation, whose result our own script scales to the converged plasma energy", "program": "dft", "known_error": "In our tests it gave 0.35 to 1.6 times the measured resistivities of 37 compounds, and typically 0.85 times."}, "notes": ["The mesh of phonons stands for a supercell 15 Å wide. The electrons' smearing of 0.4 eV, with which the phonons were calculated, can hide a weak charge-density wave. For the sums over the Fermi surface, the phonons and their coupling were interpolated onto a much denser mesh.", "The wire is a square one along an edge of the cubic cell, whose walls scatter every electron diffusely. Wires in other directions may differ: in our two tests on cubic metals, they gave up to 7% more in NiAl, and about twice as much in ReO₃.", "In our tests on 20 superconductors, λ in r²SCAN was typically 1.5 times the value inferred from experiment."], "caution": "Some of these results are doubtful; see the notes after them.", "values": {"resistivity_300K_microohm_cm": 15, "resistivity_rise_300K_percent_per_K": 0.35, "resistivity_77K_microohm_cm": 2.6, "resistivity_of_8nm_wire_along_best_of_three_axes_300K_microohm_cm": 34, "current_weighted_mean_free_path_300K_nm": 12, "drude_lifetime_300K_fs": 15, "electronic_thermal_conductivity_by_wiedemann_franz_300K_W_per_m_K": 50, "plasma_energy_eV": 4.7, "root_mean_square_fermi_speed_1e6_m_per_s": 0.7, "states_of_both_spins_at_fermi_level_per_eV_per_atom": 0.25, "electron_phonon_coupling_lambda": 0.27, "transport_electron_phonon_coupling": 0.28, "phonon_energy_below_which_half_of_the_transport_coupling_lies_meV": 13, "phonon_energy_below_which_half_of_the_resistivity_at_77K_lies_meV": 12}, "structure": {"cell": {"a": 4.905}, "sites": [["Pd", "4a", 0.3581, 0.3581, 0.3581], ["Ga", "4a", 0.6571, 0.6571, 0.6571]], "relaxed_in": "r²SCAN", "starting_structure": "a measured one from the Crystallography Open Database"}, "ground_state": {"method": "r²SCAN", "program": "dft", "energy_above_hull_meV_per_atom": 0, "magnetic_order": "none"}, "notes_on_the_results": {"notes": ["In μΩ cm, the resistivity is 1207 times the transport coupling, λ_tr, over the square of the plasma energy in eV, times 0.97 for how fully 300 K excites the phonons, and times 0.99 for the rest: the current favours the states that scatter least, and the bands change within kT of the Fermi level. The rise with temperature and the value at 77 K are by Ziman's formula, which at 77 K lay 10 to 80% above the full Boltzmann equation in our tests.", "The mean free path isn't scaled to the converged plasma energy, and its convergence with the mesh for the Fermi surface wasn't checked. With an eighth of the points on the mesh for the Fermi surface, the resistivity comes out within 1%, and the wire's differs by under 1%. The full mesh's density of states is within 3% of the converged one. The phonons' own mesh wasn't refined. The phonons were calculated directly at none of the wavevectors that would double the primitive cell, so an instability there could be missed.", "The remaining notes are on the crystal's structure and ground state.", "Learned potentials relaxed some other structures of this formula and put them higher, and DFT didn't calculate them, so one may still be lower."]}, "run_times": {"this_property": ["r²SCAN single point, 2 runs (8 atoms): 4 s (5×5×5 k-mesh) and 15 s (686 k-points) on 4 vCPUs.", "r²SCAN relaxation (8 atoms, 432 k-points, 2 steps): 17 s on 4 vCPUs (Intel Xeon Platinum 8488C).", "r²SCAN DFPT electron–phonon coupling with its ground state, Boltzmann resistivity and Eliashberg equations (8 atoms, 6×6×6 k-mesh, 3×3×3 q-mesh, 18×18×18 fine k- and q-mesh): 6.6 min on 60 vCPUs (Intel Xeon).", "Together these used 6.7 vCPU-hours."]}}